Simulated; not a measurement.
{"series": "A free film of a compound in the phase polar orthorhombic (Pca2₁) with (111) faces, 6 layers of cations thick, in a 1×2 cell, at its crystal's own lattice, with 2 × (OH⁻ added on the polarisation's positive face and H⁺ added on its negative one) in the cell", "what_changes": "the compound", "about": "These values are gathered from the members' own records, and the series may have further members that aren't given here. A pair of members is compared in the methods that have both. The methods disagree on it if two put it in opposite orders, each by more than any stated margin, and it's otherwise too close to tell if one is within that margin. Signs are counted likewise. A percentage is null where the mean size is within the margin. Agreement between methods doesn't show that they're right.", "quantities": [{"quantity": "the mean surface energy of its two faces, against free H2O at 0 K, in J/m²", "methods_and_checks": ["Single points, in VASP unless another code is named, on r²SCAN+rVV10 structures that the learned potential PET-MAD searched, at 0 K with static nuclei. One-shot HSE06 is HSE06's energy and levels on r²SCAN+rVV10's orbitals, without self-consistency. It hasn't been checked against measurements. A search with twice the effort, from another seed, found a lower form, by over 0.02 J/m², in 3 of 34 films with an ending or moved ions that keep their phase. The largest gain was 0.09 J/m², or 8% of their mean surface energy. The records give the forms so found, but a film with no such start may have missed as much."], "members": [{"member": "HfO2", "r²SCAN+rVV10": 1.28, "r²SCAN": 1.058, "PBEsol": 0.995, "LDA": 1.166, "one-shot HSE06": 0.972}, {"member": "ZrO2", "r²SCAN+rVV10": 1.166, "r²SCAN": 0.963, "PBEsol": 0.929, "LDA": 1.094, "one-shot HSE06": 0.911}, {"member": "Hf0.5Zr0.5O2", "r²SCAN+rVV10": 1.225, "r²SCAN": 1.011, "PBEsol": 0.966, "LDA": 1.137, "one-shot HSE06": 0.944}], "agreement": {"margin": 0.02, "all methods": {"on_each_member's_sign": {"agree": 3, "disagree": 0}, "on_each_pair's_order": {"agree": 3, "disagree": 0}}, "r²SCAN against r²SCAN+rVV10": {"on_each_member's_sign": {"agree": 3, "disagree": 0}, "on_each_pair's_order": {"agree": 3, "disagree": 0}, "mean_difference": -0.213, "mean_absolute_difference_as_percent_of_the_mean_size": 17.4, "mean_absolute_difference_in_changes_between_members_as_percent_of_their_mean_size": 16.7}, "PBEsol against r²SCAN+rVV10": {"on_each_member's_sign": {"agree": 3, "disagree": 0}, "on_each_pair's_order": {"agree": 3, "disagree": 0}, "mean_difference": -0.26, "mean_absolute_difference_as_percent_of_the_mean_size": 21.3, "mean_absolute_difference_in_changes_between_members_as_percent_of_their_mean_size": 42.1}, "LDA against r²SCAN+rVV10": {"on_each_member's_sign": {"agree": 3, "disagree": 0}, "on_each_pair's_order": {"agree": 3, "disagree": 0}, "mean_difference": -0.0913, "mean_absolute_difference_as_percent_of_the_mean_size": 7.5, "mean_absolute_difference_in_changes_between_members_as_percent_of_their_mean_size": 36.8}, "one-shot HSE06 against r²SCAN+rVV10": {"on_each_member's_sign": {"agree": 3, "disagree": 0}, "on_each_pair's_order": {"agree": 3, "disagree": 0}, "mean_difference": -0.281, "mean_absolute_difference_as_percent_of_the_mean_size": 23.0, "mean_absolute_difference_in_changes_between_members_as_percent_of_their_mean_size": 46.5}}}, {"quantity": "the film's energy over the compound's usual crystal, against free H2O at 0 K, in meV per cation", "methods_and_checks": ["Single points, in VASP unless another code is named, on r²SCAN+rVV10 structures that the learned potential PET-MAD searched, at 0 K with static nuclei. One-shot HSE06 is HSE06's energy and levels on r²SCAN+rVV10's orbitals, without self-consistency. It hasn't been checked against measurements. A search with twice the effort, from another seed, found a lower form, by over 0.02 J/m², in 3 of 34 films with an ending or moved ions that keep their phase. The largest gain was 0.09 J/m², or 8% of their mean surface energy. The records give the forms so found, but a film with no such start may have missed as much."], "members": [{"member": "HfO2", "r²SCAN+rVV10": 343.9, "r²SCAN": 308.9, "PBEsol": 292.5, "LDA": 320.9, "one-shot HSE06": 298.9}, {"member": "ZrO2", "r²SCAN+rVV10": 312.2, "r²SCAN": 279.2, "PBEsol": 273.5, "LDA": 300.5, "one-shot HSE06": 279.3}, {"member": "Hf0.5Zr0.5O2", "r²SCAN+rVV10": 327.9, "r²SCAN": 293.4, "PBEsol": 283.2, "LDA": 311.6, "one-shot HSE06": 288.9}], "agreement": {"margin": 3.0, "all methods": {"on_each_member's_sign": {"agree": 3, "disagree": 0}, "on_each_pair's_order": {"agree": 3, "disagree": 0}}, "r²SCAN against r²SCAN+rVV10": {"on_each_member's_sign": {"agree": 3, "disagree": 0}, "on_each_pair's_order": {"agree": 3, "disagree": 0}, "mean_difference": -34.2, "mean_absolute_difference_as_percent_of_the_mean_size": 10.4, "mean_absolute_difference_in_changes_between_members_as_percent_of_their_mean_size": 6.3}, "PBEsol against r²SCAN+rVV10": {"on_each_member's_sign": {"agree": 3, "disagree": 0}, "on_each_pair's_order": {"agree": 3, "disagree": 0}, "mean_difference": -44.9, "mean_absolute_difference_as_percent_of_the_mean_size": 13.7, "mean_absolute_difference_in_changes_between_members_as_percent_of_their_mean_size": 40.1}, "LDA against r²SCAN+rVV10": {"on_each_member's_sign": {"agree": 3, "disagree": 0}, "on_each_pair's_order": {"agree": 3, "disagree": 0}, "mean_difference": -17.0, "mean_absolute_difference_as_percent_of_the_mean_size": 5.2, "mean_absolute_difference_in_changes_between_members_as_percent_of_their_mean_size": 35.6}, "one-shot HSE06 against r²SCAN+rVV10": {"on_each_member's_sign": {"agree": 3, "disagree": 0}, "on_each_pair's_order": {"agree": 3, "disagree": 0}, "mean_difference": -39.0, "mean_absolute_difference_as_percent_of_the_mean_size": 11.9, "mean_absolute_difference_in_changes_between_members_as_percent_of_their_mean_size": 38.2}}}, {"quantity": "the film's gap, in eV", "methods_and_checks": ["Single points, in VASP unless another code is named, on r²SCAN+rVV10 structures that the learned potential PET-MAD searched, at 0 K with static nuclei. One-shot HSE06 is HSE06's energy and levels on r²SCAN+rVV10's orbitals, without self-consistency. The crystals' ionisation energies in HSE06, one-shot or self-consistent, against 9 from photoemission on oxides and GaN: 7% off on average (our mark is 10%), and 3 are too large in size; the changes between them are 71% off (mark 50%), and 24 of 27 go the right way. This missed our marks. A search with twice the effort, from another seed, found a lower form, by over 0.02 J/m², in 3 of 34 films with an ending or moved ions that keep their phase. The largest gain was 0.09 J/m², or 8% of their mean surface energy. The records give the forms so found, but a film with no such start may have missed as much. With hydrogen on the faces, the levels depend on which of several nearly tied arrangements is lowest. In 33 of our first 94 watered films with several forms, those within 0.1 eV of each other differed by over 0.5 eV in the vacuum's step, and by up to 1.9 eV, or 30% of an ionisation energy. One-shot gaps are wider than self-consistent ones by 10% in TiO2, 32% in CeO2, and within 5% of them in our other compounds that had both."], "members": [{"member": "HfO2", "r²SCAN+rVV10": 4.56, "one-shot HSE06": 5.75}, {"member": "ZrO2", "r²SCAN+rVV10": 4.2, "one-shot HSE06": 5.4}, {"member": "Hf0.5Zr0.5O2", "r²SCAN+rVV10": 4.06, "one-shot HSE06": 5.3}], "agreement": {"margin": 0.05, "one-shot HSE06 against r²SCAN+rVV10": {"on_each_member's_sign": {"agree": 3, "disagree": 0}, "on_each_pair's_order": {"agree": 3, "disagree": 0}, "mean_difference": 1.21, "mean_absolute_difference_as_percent_of_the_mean_size": 28.3, "mean_absolute_difference_in_changes_between_members_as_percent_of_their_mean_size": 10.0}}}, {"quantity": "the crystal's ionisation energy through the film's faces, as their mean, in eV", "methods_and_checks": ["Single points, in VASP unless another code is named, on r²SCAN+rVV10 structures that the learned potential PET-MAD searched, at 0 K with static nuclei. One-shot HSE06 is HSE06's energy and levels on r²SCAN+rVV10's orbitals, without self-consistency. The crystals' ionisation energies in HSE06, one-shot or self-consistent, against 9 from photoemission on oxides and GaN: 7% off on average (our mark is 10%), and 3 are too large in size; the changes between them are 71% off (mark 50%), and 24 of 27 go the right way. This missed our marks. A search with twice the effort, from another seed, found a lower form, by over 0.02 J/m², in 3 of 34 films with an ending or moved ions that keep their phase. The largest gain was 0.09 J/m², or 8% of their mean surface energy. The records give the forms so found, but a film with no such start may have missed as much. With hydrogen on the faces, the levels depend on which of several nearly tied arrangements is lowest. In 33 of our first 94 watered films with several forms, those within 0.1 eV of each other differed by over 0.5 eV in the vacuum's step, and by up to 1.9 eV, or 30% of an ionisation energy. One-shot gaps are wider than self-consistent ones by 10% in TiO2, 32% in CeO2, and within 5% of them in our other compounds that had both."], "members": [{"member": "HfO2", "r²SCAN+rVV10": 6.68, "one-shot HSE06": 7.43}, {"member": "ZrO2", "r²SCAN+rVV10": 6.58, "one-shot HSE06": 7.32}, {"member": "Hf0.5Zr0.5O2", "r²SCAN+rVV10": 6.7, "one-shot HSE06": 7.45}], "agreement": {"margin": 0.05, "one-shot HSE06 against r²SCAN+rVV10": {"on_each_member's_sign": {"agree": 3, "disagree": 0}, "on_each_pair's_order": {"agree": 2, "disagree": 0, "too_close_to_tell": 1}, "mean_difference": 0.747, "mean_absolute_difference_as_percent_of_the_mean_size": 11.2, "mean_absolute_difference_in_changes_between_members_as_percent_of_their_mean_size": 8.3}}}, {"quantity": "the energy of the change from the bare film, against free H2O at 0 K, in eV for each pair of charges", "methods_and_checks": ["Single points, in VASP unless another code is named, on r²SCAN+rVV10 structures that the learned potential PET-MAD searched, at 0 K with static nuclei. One-shot HSE06 is HSE06's energy and levels on r²SCAN+rVV10's orbitals, without self-consistency. It hasn't been checked against measurements. A search with twice the effort, from another seed, found a lower form, by over 0.02 J/m², in 3 of 34 films with an ending or moved ions that keep their phase. The largest gain was 0.09 J/m², or 8% of their mean surface energy. The records give the forms so found, but a film with no such start may have missed as much."], "members": [{"member": "HfO2", "r²SCAN+rVV10": -2.931, "r²SCAN": -2.689, "PBEsol": -2.598, "LDA": -3.046, "one-shot HSE06": -2.346}, {"member": "ZrO2", "r²SCAN+rVV10": -2.589, "r²SCAN": -2.353, "PBEsol": -2.226, "LDA": -2.689, "one-shot HSE06": -2.051}, {"member": "Hf0.5Zr0.5O2", "r²SCAN+rVV10": -2.659, "r²SCAN": -2.445, "PBEsol": -2.347, "LDA": -2.74, "one-shot HSE06": -2.142}], "agreement": {"margin": 0.03, "all methods": {"on_each_member's_sign": {"agree": 3, "disagree": 0}, "on_each_pair's_order": {"agree": 3, "disagree": 0}}, "r²SCAN against r²SCAN+rVV10": {"on_each_member's_sign": {"agree": 3, "disagree": 0}, "on_each_pair's_order": {"agree": 3, "disagree": 0}, "mean_difference": 0.231, "mean_absolute_difference_as_percent_of_the_mean_size": 8.5, "mean_absolute_difference_in_changes_between_members_as_percent_of_their_mean_size": 8.2}, "PBEsol against r²SCAN+rVV10": {"on_each_member's_sign": {"agree": 3, "disagree": 0}, "on_each_pair's_order": {"agree": 3, "disagree": 0}, "mean_difference": 0.336, "mean_absolute_difference_as_percent_of_the_mean_size": 12.3, "mean_absolute_difference_in_changes_between_members_as_percent_of_their_mean_size": 14.9}, "LDA against r²SCAN+rVV10": {"on_each_member's_sign": {"agree": 3, "disagree": 0}, "on_each_pair's_order": {"agree": 3, "disagree": 0}, "mean_difference": -0.0987, "mean_absolute_difference_as_percent_of_the_mean_size": 3.6, "mean_absolute_difference_in_changes_between_members_as_percent_of_their_mean_size": 9.9}, "one-shot HSE06 against r²SCAN+rVV10": {"on_each_member's_sign": {"agree": 3, "disagree": 0}, "on_each_pair's_order": {"agree": 3, "disagree": 0}, "mean_difference": 0.547, "mean_absolute_difference_as_percent_of_the_mean_size": 20.1, "mean_absolute_difference_in_changes_between_members_as_percent_of_their_mean_size": 19.9}}}, {"quantity": "the mean surface stress, in N/m", "methods_and_checks": ["Single points, in VASP unless another code is named, on r²SCAN+rVV10 structures that the learned potential PET-MAD searched, at 0 K with static nuclei. One-shot HSE06 is HSE06's energy and levels on r²SCAN+rVV10's orbitals, without self-consistency. It hasn't been checked against measurements. A search with twice the effort, from another seed, found a lower form, by over 0.02 J/m², in 3 of 34 films with an ending or moved ions that keep their phase. The largest gain was 0.09 J/m², or 8% of their mean surface energy. The records give the forms so found, but a film with no such start may have missed as much."], "members": [{"member": "HfO2", "r²SCAN+rVV10": 4.2}, {"member": "ZrO2", "r²SCAN+rVV10": 3.85}, {"member": "Hf0.5Zr0.5O2", "r²SCAN+rVV10": 4.21}]}, {"quantity": "the vacuum's level beside the polarisation's negative face, over that beside its positive one, in eV", "methods_and_checks": ["Single points, in VASP unless another code is named, on r²SCAN+rVV10 structures that the learned potential PET-MAD searched, at 0 K with static nuclei. One-shot HSE06 is HSE06's energy and levels on r²SCAN+rVV10's orbitals, without self-consistency. It hasn't been checked against measurements. A search with twice the effort, from another seed, found a lower form, by over 0.02 J/m², in 3 of 34 films with an ending or moved ions that keep their phase. The largest gain was 0.09 J/m², or 8% of their mean surface energy. The records give the forms so found, but a film with no such start may have missed as much. With hydrogen on the faces, the levels depend on which of several nearly tied arrangements is lowest. In 33 of our first 94 watered films with several forms, those within 0.1 eV of each other differed by over 0.5 eV in the vacuum's step, and by up to 1.9 eV, or 30% of an ionisation energy."], "members": [{"member": "HfO2", "r²SCAN+rVV10": -0.37, "r²SCAN": -0.37, "PBEsol": -0.33, "LDA": -0.31}, {"member": "ZrO2", "r²SCAN+rVV10": -0.26, "r²SCAN": -0.26, "PBEsol": -0.23, "LDA": -0.22}, {"member": "Hf0.5Zr0.5O2", "r²SCAN+rVV10": -0.64, "r²SCAN": -0.64, "PBEsol": -0.59, "LDA": -0.58}], "agreement": {"margin": 0.05, "all methods": {"on_each_member's_sign": {"agree": 3, "disagree": 0}, "on_each_pair's_order": {"agree": 3, "disagree": 0}}, "r²SCAN against r²SCAN+rVV10": {"on_each_member's_sign": {"agree": 3, "disagree": 0}, "on_each_pair's_order": {"agree": 3, "disagree": 0}, "mean_difference": 0.0, "mean_absolute_difference_as_percent_of_the_mean_size": 0.0, "mean_absolute_difference_in_changes_between_members_as_percent_of_their_mean_size": 0.0}, "PBEsol against r²SCAN+rVV10": {"on_each_member's_sign": {"agree": 3, "disagree": 0}, "on_each_pair's_order": {"agree": 3, "disagree": 0}, "mean_difference": 0.04, "mean_absolute_difference_as_percent_of_the_mean_size": 9.4, "mean_absolute_difference_in_changes_between_members_as_percent_of_their_mean_size": 5.3}, "LDA against r²SCAN+rVV10": {"on_each_member's_sign": {"agree": 3, "disagree": 0}, "on_each_pair's_order": {"agree": 3, "disagree": 0}, "mean_difference": 0.0533, "mean_absolute_difference_as_percent_of_the_mean_size": 12.6, "mean_absolute_difference_in_changes_between_members_as_percent_of_their_mean_size": 5.3}}}, {"quantity": "the polar shift in the film's middle, as a percentage of the crystal's", "methods_and_checks": ["Single points, in VASP unless another code is named, on r²SCAN+rVV10 structures that the learned potential PET-MAD searched, at 0 K with static nuclei. One-shot HSE06 is HSE06's energy and levels on r²SCAN+rVV10's orbitals, without self-consistency. It hasn't been checked against measurements. A search with twice the effort, from another seed, found a lower form, by over 0.02 J/m², in 3 of 34 films with an ending or moved ions that keep their phase. The largest gain was 0.09 J/m², or 8% of their mean surface energy. The records give the forms so found, but a film with no such start may have missed as much. With hydrogen on the faces, the levels depend on which of several nearly tied arrangements is lowest. In 33 of our first 94 watered films with several forms, those within 0.1 eV of each other differed by over 0.5 eV in the vacuum's step, and by up to 1.9 eV, or 30% of an ionisation energy."], "members": [{"member": "HfO2", "r²SCAN+rVV10": 103.0}, {"member": "ZrO2", "r²SCAN+rVV10": 104.0}, {"member": "Hf0.5Zr0.5O2", "r²SCAN+rVV10": 104.0}]}]}